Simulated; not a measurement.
{"formula": "Tl2CrNpSe4", "space_group": "P2/m", "property": "magnetic ground state among collinear orders", "method": {"name": "r²SCAN+rVV10", "program": "dft", "known_error": "On compounds of Ce, Yb and the actinides in our tests, it told rightly whether a magnet has a net moment or is an antiferromagnet in 29 of 41, and gave moments to 30 of 43 that have no magnetic order."}, "notes": ["The moments are spins alone, and a site's is that within a sphere whose radius is about 0.4 of its atom's shortest bond.", "A label such as Se1 counts that element's sites, in the structure's order.", "The values with spin–orbit coupling rest on a further run, with no atom moved and the spins started along c. All the others leave it out. A small change in an actinide's spin doesn't show that the coupling matters little.", "The polarisation is averaged over about 0.1 eV.", "A partly filled 5f shell has several states in r²SCAN, and a calculation can end in one that is up to 0.1 eV per atom above the lowest, with another gap and another ranking of the magnetic orders.", "The moments on neptunium are the spins alone, without the orbital moment, which opposes the spin and is usually as large or larger. The real moments on neptunium, and their order, may be quite different, or they may vanish.", "Without a U, r²SCAN+rVV10 can turn an insulating sulfide or selenide with moments into a metal, as r²SCAN did GaV₄S₈ in our tests, though most such metals had no gap in HSE06 either.", "r²SCAN+rVV10 can give a metal moments that are too large, or that the real one lacks, and can choose the wrong order."], "caution": "Some of these results are doubtful; see the notes after them.", "structure": {"cell": {"a": 6.826, "b": 4.046, "c": 8.044, "beta": 106.95}, "sites": [["Tl", "1a", 0, 0, 0], ["Tl", "1e", 0.5, 0.5, 0], ["Cr", "1f", 0, 0.5, 0.5], ["Np", "1g", 0.5, 0, 0.5], ["Se", "2m", 0.2104, 0, 0.6899], ["Se", "2n", 0.2455, 0.5, 0.2982]], "relaxed_in": "r²SCAN+rVV10", "starting_structure": "a calculated one from the Alexandria database"}, "values": {"magnetic_order": "ferromagnetic", "kind_of_order_is_decided_in_this_method": false, "net_moment_μB_per_formula_unit": 7.0, "magnetisation_T": 0.38, "site_moments_μB": {"Cr": 3.34, "Np": 3.42, "Se1": -0.11, "Se2": -0.08}, "spin_polarisation_at_fermi_level_percent": 100, "whole_band_gap_of_the_insulating_spin_eV": 1.18, "with_spin_orbit": {"sizes_of_spin_moments_μB": {"Cr": 3.33, "Np": 3.26}, "net_spin_moment_μB_per_formula_unit": 6.86}, "without_it_on_the_same_k_points": {"sizes_of_spin_moments_μB": {"Cr": 3.27, "Np": 3.48}, "net_spin_moment_μB_per_formula_unit": 7.0}, "list_of_orders": [{"order": "parallel spins", "energy_meV_per_magnetic_atom": 0}, {"order": "spins opposed in none of the Cr–Np pairs at 3.97 Å, none of the Cr–Cr pairs at 4.04 Å and all of the Cr–Np pairs at 8.03 Å", "energy_meV_per_magnetic_atom": 2.8}, {"order": "spins opposed in half of the Cr–Np pairs at 3.97 Å, none of the Cr–Cr pairs at 4.04 Å and half of the Cr–Np pairs at 8.03 Å", "energy_meV_per_magnetic_atom": 7.9}, {"order": "Cr opposed to Np (spins opposed in all of the Cr–Np pairs at 3.97 Å, none of the Cr–Cr pairs at 4.04 Å and all of the Cr–Np pairs at 8.03 Å)", "energy_meV_per_magnetic_atom": 32}]}, "ground_state": {"method": "r²SCAN+rVV10", "program": "dft", "energy_above_hull_meV_per_atom": 75}, "notes_on_the_results": {"notes": ["By their coarse meshes of k-points, the list's energies can be several meV off.", "The magnetic order is undecided, since the lowest states are too close to rank with confidence. One of them has opposed spins and no net moment, and the values are for another.", "This is the lowest state found from nine collinear starts. The list's distances and energies, per Cr or Np atom, are from rougher runs with fewer k-points, on the structure relaxed from parallel spins. With the full k-points, the best other state lies 1.8 meV per Cr or Np atom higher. The list leaves out further states, from +9.3 up.", "It is a half-metal, with its gap in the minority spin. r²SCAN puts the filled 5f levels of neptunium too high and the empty ones too low, which can close a gap, and then makes its magnetic order and spin polarisation unreliable."]}}